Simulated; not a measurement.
{"material": "amorphous SiO₂/largely crystalline HfO₂ with an oxide layer of 50% C and 50% Sr", "family": "dipole layers between amorphous silica and largely crystalline hafnia", "design": {"dopant": "C", "codopant": "Sr", "share": 50}, "added_cations_1e14_per_cm2": {"C": 3.63, "Sr": 3.63}, "method": "Learned potentials made this structure. NEP89 quenched the two films, and PET-MAD relaxed them, and then, with every mass set to 25 u, melted the middle of the stack at 5000 K, held it at 3200 K for 4.5 ps, cooled it to 1400 K in 9 ps and then to 100 K, and relaxed it. r²SCAN in our DFT code at 500 eV (PAW, Γ point, dipole correction) then relaxed it for up to 12 steps, towards 0.12 eV/Å. Atoms tagged 0 stayed where the potentials put them, and those tagged 2 moved as one body. The undoped stacks' and crystalline oxides' values were calculated beforehand in our DFT code, with the same PAW files. A threshold shift is the vacuum step of a blank, which is the same stack with a layer of HfO₂, less this stack's. In trials with C alone, no chain of bonds joined the silica to the hafnia in 12 of 16 cells. The shift of such a cell is that of two separate faces with the oxide between them, and not of a bonded gate stack. About half of the carbon was free CO₂.", "check_against_measurements": {"summary": "This method missed its check against measured shifts twice. At first, against the stack with no layer, only three of La, Al, Y, Mg and Sc had the right sign, where four were asked. The blank was brought in after that, and Ti, Ta, Sr and three lanthanides were tried, the last with Y standing in for them in the melt. Differences between layers were then 0.32 V off (root mean square), where 0.25 was allowed and predicting no change gives 0.44. Against the blank, ten of the 11 shifts were too negative, and two of the three measured as positive weren't reproduced. The most negative shift was about twice the largest reported for it, and for the four new elements with negative measured shifts, differences were no better than predicting none. So the check supports a large change's direction, and not its size. Most measured doses are unknown, and two values are inferred from abstracts. The other elements, and the gap, thickness and energy, are unchecked.", "properties": {"threshold shift": {"bar": "missed, with differences between layers 0.32 V off, where 0.25 was allowed and predicting no change gives 0.44, and two of three measured positive shifts not reproduced", "least_change_taken_as_resolved": "0.75 V"}}}, "limits": "There is no silicon channel, gate metal or fixed charge, and the layer was put at the interface by hand. The potentials have no explicit long-range electrostatics. PET-MAD's energies favour large dipoles more than r²SCAN's do, so it probably exaggerates differences between layers. The slab's free faces can set its gap. The melt's height is fixed by an assumed volume for each oxide, which the added thickness mostly repeats.", "zero_of_the_shifts": "The blank only adds HfO₂ to HfO₂, which should shift nothing, yet its vacuum step lies 0.26 ± 0.05 V from that of the stack with no layer, for an unknown cause. So the zero of these shifts is unsure by about that much, and those from the blank were mostly more negative than the measured ones.", "cells": 125, "threshold_shift_V": {"mean": -0.908, "standard_error": 0.102}, "added_thickness_angstrom": {"mean": 3.032, "standard_error": 0.031}, "slab_gap_r2SCAN_plus_HSE06_opening_eV": {"mean": 4.734, "standard_error": 0.062}, "energy_per_cation_from_crystalline_oxide_eV": {"mean": -0.78, "standard_error": 0.038}, "single_cells_shifts_V": [1.19, -0.69, -2.38, 0.62, -1.9, 0.27, -0.37, -1.23, -1.31, -0.21, -0.99, -1.77, -3.16, -1.01, 0.08, -2.32, -3.01, -1.8, -1.94, 0.01, -2.06, -1.97, -0.06, -1.87, 0.34, -0.84, -1.97, -1.91, -0.32, 0.44, 0.41, -1.88, 0.34, -2.27, -1.09, -2.02, -1.09, -1.77, -1.64, -0.24, -1.23, 0.25, -0.32, -0.55, 1.21, 0.5, -1.77, -0.44, -1.44, -1.59, 0.92, -2.35, -0.61, -1.28, 0.78, -0.86, -1.16, 0.09, -3.45, 0.03, -0.64, -2.17, -1.21, -0.55, -0.49, -1.4, -0.31, -0.52, -0.91, 2.72, -2.96, -0.88, -2.39, -2.82, -1.23, -2.09, -1.03, -0.98, -0.92, -1.5, -0.97, -0.74, -3.37, -1.66, -1.95, -2.54, -2.01, -0.92, 0.58, 0.13, -0.47, -0.86, 0.15, -1.48, 1.7, -1.08, -1.56, -2.51, -1.2, -0.34, -1.08, 1.05, -0.29, -1.74, -0.76, 0.96, -0.01, -0.1, -1.49, -1.63, -1.18, 1.89, -2.06, -0.21, -1.52, -0.06, 0.34, -0.25, -0.2, -0.22, -2.91, -0.97, -1.27, 0.99, -0.72], "report": "Means over 125 cells, each ± its standard error. Learned potentials melted, quenched and relaxed them, and r²SCAN relaxed their middles further.\nLeft out: 2 because an atom of the melt reached an outer face; 1 because the gap was under 0.2 eV.\nThreshold shift from the blank: −0.91 ± 0.10 V. Single cells scatter by 1.14 V, with quartiles of −1.77, −0.97 and −0.21 V.\nThat is a dipole of −0.33 ± 0.04 D for each added cation, counted positive where the hafnia's side is positive.\nFrom the stack with no layer, the shift would be −0.64 ± 0.10 V. The check against measurements didn't settle which zero is better.\nFormal ionic charges on the same atoms, with no electronic screening, would give −0.83 ± 0.33 V from the blank.\nIn 4 of the cells, HSE06 at fixed atoms moves the shift by +0.01 ± 0.02 V. That isn't included.\nNo measured shift was compared for C.\nMeasured with Sr alone, in other stacks: the most negative of five caps of unknown dose (Kirsch et al., Applied Physics Letters, 2008), whose shifts were 0.25 to 0.6 V in size (Sivasubramani et al., VLSI Symposium 2007).\nC: effective coordination number 2.6, with C–O bonds of 1.25 Å. Of its oxygens, 8% also bind Si and 40% Hf. Its depths have a standard deviation of 1.5 Å.\nSr: effective coordination number 5.4, with Sr–O bonds of 2.53 Å. Of its oxygens, 30% also bind Si and 54% Hf. Its depths have a standard deviation of 2.0 Å.\nAgainst the stack with no layer, Si–O–Si bridges change by +1.5 ± 0.2 a cell, and oxygens on just one Si by −2.9 ± 0.3. Against the blank, whose HfO₂ itself opens about two bridges, they change by +3.6 ± 0.2 and −7.0 ± 0.3.\nThickness added to the stack with no layer: +3.03 ± 0.03 Å. The melt was held 3.15 Å taller, by an assumed 43.3 Å³ for each added cation with its oxygen, so this thickness mostly repeats an input.\nGap of the whole slab: 4.73 ± 0.06 eV, against 5.10 in the blank. It is r²SCAN's mean of 3.70 eV, plus the 1.03 eV that HSE06 adds in 4 of the cells.\nIn r²SCAN the highest filled state lies 95% on O, with 26% in the two unmelted outer layers. In r²SCAN the lowest empty state lies 52% on O, 33% on Hf, 11% on Si, with 62% in the two unmelted outer layers. A state's shares are as our DFT code divides it among the atoms, and another division would give other shares.\nEnergy to take in a cation from CO₂ (space group 205, relaxed in r²SCAN in VASP) and SrO (space group 225, relaxed in r²SCAN in VASP): −0.78 ± 0.04 eV. It includes what the fast quench leaves in the glass.\nIn trials with C alone, no chain of bonds joined the silica to the hafnia in 12 of 16 cells. The shift of such a cell is that of two separate faces with the oxide between them, and not of a bonded gate stack. About half of the carbon was free CO₂.\nr²SCAN's root mean square force on the melted atoms was 0.29 eV/Å before it relaxed them. The largest force left in a cell has a median of 0.34 eV/Å, and is at most 6.65.", "run_times": ["melt and quench of 2 cells with the learned potential PET-MAD, 64 runs (164 atoms): 3,120 to 6,365 s each on 4 vCPUs (AMD EPYC, Intel Xeon).", "r²SCAN relaxation in our DFT code, 126 runs (164 atoms): 110 to 1,113 s each on 16 vCPUs (AMD EPYC, Intel Xeon).", "HSE06 single point in our DFT code, 4 runs (164 atoms): 417 to 576 s each on 16 vCPUs (AMD EPYC)."]}